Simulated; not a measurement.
{"formula": "MoGa12Al6", "space_group": "R-3", "property": "Bader charges", "method": {"name": "r²SCAN, with Bader's analysis of the density", "program": "our DFT code", "known_error": "In our tests on over 100 crystals, our DFT code's and VASP's mean charges of an element differed by 0.01 e in the median, and by about 0.3 e at most, in perchlorates, where our DFT code's match a calculation with all the electrons."}, "notes": ["A Bader charge is not an oxidation state: in a salt it's usually smaller, and in an alloy it also counts how the atoms share the space.", "Our own script averages the atoms' charges, and gives any maximum of the density on a bond between two like atoms of a non-metal or metalloid to those atoms.", "Electrons between the atoms, as in an electride, count as an atom's unless the density has a maximum there."], "structure": {"cell": {"a": 8.906, "c": 14.654}, "sites": [["Mo", "3a", 0, 0, 0], ["Ga", "18f", 0.0178, 0.1831, 0.8436], ["Ga", "18f", 0.1056, 0.541, 0.0891], ["Al", "18f", 0.0202, 0.4848, 0.346]], "relaxed_in": "r²SCAN", "starting_structure": "a calculated one from the Alexandria database"}, "values": {"mean_charges_e": {"Mo": -1.09, "Ga": -0.42, "Al": 1.03}, "mean_basin_volumes_Å3": {"Mo": 22.0, "Ga": 20.1, "Al": 12.0}}, "ground_state": {"method": "r²SCAN", "program": "our DFT code", "energy_above_hull_meV_per_atom": 118, "magnetic_order": "none"}, "run_times": {"this_property": ["Our DFT code, r²SCAN single point with Bader charges (19 atoms, 7×7×7 k-mesh): 43 s on 16 vCPUs (Intel Xeon)."]}}